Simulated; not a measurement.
{"formula": "Rb2H2Cl3F", "space_group": "Fmm2", "property": "spin–orbit splittings at the band edges", "method": {"name": "r²SCAN with spin–orbit coupling", "program": "dft", "known_error": "In our tests on 11 semiconductors with no atom heavier than tellurium, r²SCAN's split-off energies were typically 5% under the measured ones (in Carrier and Wei, arXiv:cond-mat/0403409), while its gaps are usually too narrow, and its spin splittings have had only one test against measurement (Sakano et al., arXiv:1205.3005)."}, "notes": ["The bands, and so the gap, were made self-consistent with spin–orbit coupling, with no atom moved.", "The remaining notes are on the crystal's structure and ground state.", "The gap of a halide in r²SCAN is typically 25 to 35% too narrow, by our tests."], "values": {"r²SCAN_gap_without_the_coupling_eV": 5.5, "r²SCAN_gap_with_the_coupling_eV": 5.5, "valence_top_at": "Γ", "conduction_bottom_at": "Γ", "valence_spin_splitting_meV": 0, "valence_spin_splitting_coefficient_α_eV_Å": "under 0.05", "conduction_spin_splitting_meV": 0, "conduction_spin_splitting_coefficient_α_eV_Å": "under 0.05"}, "structure": {"cell": {"a": 8.18, "b": 9.724, "c": 9.855}, "sites": [["Rb", "8b", 0.25, 0.25, 0], ["H", "4a", 0, 0, 0.2007], ["H", "4a", 0, 0, 0.7468], ["Cl", "4a", 0, 0, 0.3897], ["Cl", "8c", 0, 0.1593, 0.7505], ["F", "4a", 0, 0, 0.1006]], "relaxed_in": "r²SCAN", "starting_structure": "a calculated one from the Open Quantum Materials Database"}, "ground_state": {"method": "r²SCAN", "program": "dft", "energy_above_hull_meV_per_atom": 15, "magnetic_order": "none"}, "notes_on_the_results": {"notes": ["Without the coupling, neither edge is a threefold level that lies clear of the other bands, so no split-off energy is given.", "Spins at the valence edge: the band's two branches lie within 1 meV of each other. Near Γ they have no splitting that is linear in k, or one with a coefficient under 0.05 eV Å. The fit gives about 0.016, which is too small to be resolved here.", "Spins at the conduction edge: the band's two branches lie within 1 meV of each other. Near Γ they have no splitting that is linear in k, or one with a coefficient under 0.05 eV Å. The fit gives about 0.005, which is too small to be resolved here."]}, "run_times": {"this_property": ["r²SCAN+SOC single point with band energies (8 atoms, 4×4×4 k-mesh, with a search for the band edges over many further k-points): 15 s on 16 vCPUs (Intel Xeon)."]}}